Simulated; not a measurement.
{"subject": "A step of wet etching: the Si–F bond of Si(OSiH₃)₂(OH)–F, attacked in water by water, helped by HF, with 3 further water molecules", "context": "The cluster is a free molecule that stands for one site of fluorinated SiO₂, with no lattice to hold it. The etchant is met in dilute HF. Clusters and etchants are crossed systematically, so this needn't be a workable etch, and one step's rate isn't a film's etch rate.", "cluster_smiles": "O[Si:1](O[SiH3])(O[SiH3])[F:2]", "etchant_smiles": "[OH2:3].F", "numbered_atoms": "1 is the centre, 2 leaves it, and 3 or an atom like it attacks. Protons on N, O, S and halogens are free to move, so the names are of the starting forms.", "total_charge": 0, "method": {"search": "A learned potential (OrbMol-v2), with a correction for the solvent that we fitted to DFT, searched at random for the complexes, intermediates and saddles, with protons passing directly or by way of the other molecules. It kept only paths on which the named etchant breaks the named bond, though a water may bind the centre too, and which leave the cluster's other bonds whole. So an attack by another of the molecules, on another bond or on a capping group may be faster. Most of that search ran on a quicker network that we taught to copy the potential, which then refined the lowest. All structures are closed shells, so no path by way of radicals, or of the solid's own electrons and holes, was searched.", "structures_and_vibrations": "B3LYP-D4 in PySCF, in a C-PCM continuum of water with SMD's radii (but at least 2 Å for metals), then converged the lowest candidates, followed each saddle downhill to both its ends by relaxations in short steps, and gave the vibrations, by differences of its forces. Its basis is def2-SVP on H to F, and def2-TZVP on heavier atoms without the main groups' f functions, with diffuse functions on N, chalcogens and halogens. Every structure, vibration and energy here is from DFT or beyond. ", "energies": "Final energies are single points by PySCF, in the def2-TZVPD basis with density fitting, in SMD's continuum of water at 25 °C, with SMD18's radii for Br and I and at least 2 Å for each metal. Elements past Kr have def2's scalar-relativistic core potentials, and there is no other relativity, no spin–orbit coupling and no counterpoise correction. The second continuum is C-PCM, with 1.2 times the van der Waals radii (1.32 Å for H, and at least 2.4 Å for metals) and no surface tensions. The values in a vacuum are on the same structures. There most ions with two or more negative charges don't bind their last electrons, which only the basis holds in. CCSD(T) is a composite estimate of its basis limit in a vacuum, with ωB97M-V's solvation energy added: Hartree–Fock in quadruple zeta, MP2's correlation extrapolated from triple and quadruple zeta (both by PySCF), and Psi4's DLPNO-CCSD(T) less its local MP2 in triple zeta, with its normal cut-offs, but for a tight one on pairs and looser ones on triples. The bases are jun-cc-pV(n+d)Z for H, B to F and Al to Cl, cc-pwCVnZ for the d block, and aug-cc-pwCVnZ less its highest diffuse shell for the heavier p block, with core potentials from Cu on. The d block's outer cores and the heavier p block's d shells are correlated, and other cores are frozen. On 14 small reactions of ours, the local approximation was 0.014 eV (0.6% of their mean size) from canonical CCSD(T) on average, and at most 0.04 eV (3%), and bound every complex a little too weakly.", "charges_and_bond_orders": "Charges, Wiberg's bond orders (both in intrinsic atomic orbitals) and frontier levels are ωB97M-V's in SMD. Atoms are numbered by their lines in that point's own structure, and angles are in degrees.", "free_energies": "A free energy adds to each method's energy the zero-point and thermal terms of a rigid rotor and harmonic oscillator, with Grimme's free-rotor entropy for soft modes, at 1 mol/L. Each state is the lowest arrangement that was found for it, with no symmetry number or entropy of conformers, so values are for one bond. Changes of conformer and of hydrogen bonds, the moves of protons away from an intermediate's centre or within the reactants' and products' complexes, and a metal's uptake of water are all taken to be fast.", "barriers_and_rates": "The barrier is the largest rise in free energy along the path, from the separate reactants, their complex, or any intermediate that is reached before that rise's top. B3LYP-D4, with estimated thermal terms, judges which minima off the path are so reached. But where such a minimum seemed deep enough to raise the barrier, and its way in lay within about 30 kJ/mol of that top, ωB97M-V at 25 °C settles it for all methods. Every method's barrier is along the path that is lowest by ωB97M-V, which needn't be its own lowest. Rates are Eyring's, with no tunnelling or recrossing. The continuum is that of pure water at 25 °C at every temperature, which is a rough stand-in for a hot or concentrated bath, and its own entropy is counted in the energy. Bringing molecules together costs a gas's entropy here, so a barrier from the separate reactants probably grows too fast with temperature, by roughly 15 kJ/mol in 100 K, and these rates give no reliable activation energy."}, "known_errors": "These calculations missed their check against measurements, in every method. On 31 measured rates of molecules in water, ωB97M-V's barriers are 13 kJ/mol (17%) off on average, which is over a hundredfold in rate. It orders 49 of 53 clearly different pairs of molecules' rates rightly, but its differences are about as far off as the measured ones are large. Against 19 etch rates of Si, Ge and their compounds, each taken as one site's barrier, it's 27 kJ/mol (30%) off, and orders only 16 of 21 clear pairs rightly, so it doesn't predict selectivities. Its 22 activation energies are 30 kJ/mol (51%) too low on average. No molecule tested an oxidation, fluoride's attack on Si, or any bond of Si or Ge but Si–O, and nothing tested HfO₂, ZrO₂, a low-k film or any III–V compound but AlN. Water's own path also runs in such a bath, so a barrier above water's doesn't mean that this etchant slows the step. In our own tests, three new searches in place of the one, with an earlier and less thorough way of following them up, moved 102 barriers by 4 kJ/mol (6%) on average, 13 of them by over 10, and by at most 26. Converging and vibrating the structures again in a triple-zeta basis on every atom moved 21 smaller cases' barriers by 1.2 kJ/mol (1.4%) on average, and by at most 4. The forces leave out the grid's response. Adding it, on a finer grid, moved 34 structures' free energies by 0.3 kJ/mol on average (0.4% of a typical barrier), and by at most 3.", "separate_reactants": {"about": "The zero of every level is the cluster alone at 1 mol/L, and the etchant together with its waters at 1 mol/L, each in the continuum.", "cluster": {"centre": "Si2", "centre's_charge": 2.02, "centre's_neighbours": [{"atoms": "Si2–F3", "group": "F, which leaves", "length_ang": 1.608, "bond_order": 0.62, "charge": -0.58, "hydrogen_bonds_accepted": 0}, {"atoms": "Si2–O1", "group": "OH", "length_ang": 1.622, "bond_order": 0.77, "charge": -0.91, "hydrogen_bonds_accepted": 0, "angle_from_the_leaving_atom": 109}, {"atoms": "Si2–O4", "group": "O(Si)", "length_ang": 1.606, "bond_order": 0.75, "charge": -1.02, "hydrogen_bonds_accepted": 0, "angle_from_the_leaving_atom": 107}, {"atoms": "Si2–O6", "group": "O(Si)", "length_ang": 1.603, "bond_order": 0.75, "charge": -1.02, "hydrogen_bonds_accepted": 0, "angle_from_the_leaving_atom": 107}], "highest_filled_eV": -11.228, "lowest_empty_eV": 0.647}, "etchant_with_its_waters": {"molecules": "HF + 4 H₂O", "highest_filled_eV": -11.544, "imaginary_modes_counted_as_real_per_cm": ["13i"]}}, "mechanism": "associative: the centre takes a new group, and the bond breaks afterwards", "lowest_path_found": [{"point": "the reactants' complex", "molecules": "Si₃H₇O₃F + HF + 4 H₂O", "free_energy_at_25_C_kJ_per_mol": {"ωB97M-V": 28.0, "PBE0-D3(BJ)": 23.4, "r²SCAN-D4": 21.3, "LC-ωPBE-D3(BJ)": 27.6, "ωB97M-V in C-PCM": 29.7}, "energy_without_thermal_terms_by_ωB97M-V_kJ_per_mol": -34.6, "centre": "Si2", "centre's_charge": 2.0, "centre's_neighbours": [{"atoms": "Si2–F7", "group": "F, which leaves", "length_ang": 1.609, "bond_order": 0.63, "charge": -0.58, "hydrogen_bonds_accepted": 0}, {"atoms": "Si2–O1", "group": "OH", "length_ang": 1.611, "bond_order": 0.8, "charge": -0.91, "hydrogen_bonds_accepted": 1, "angle_from_the_leaving_atom": 109}, {"atoms": "Si2–O3", "group": "O(Si)", "length_ang": 1.626, "bond_order": 0.71, "charge": -1.01, "hydrogen_bonds_accepted": 1, "angle_from_the_leaving_atom": 107}, {"atoms": "Si2–O5", "group": "O(Si)", "length_ang": 1.601, "bond_order": 0.77, "charge": -1.01, "hydrogen_bonds_accepted": 0, "angle_from_the_leaving_atom": 108}], "imaginary_modes_counted_as_real_per_cm": ["9i"]}, {"point": "saddle 1", "what": "Between the two ends of its descents, Si2–O12 forms.", "unstable_mode_per_cm": "155i", "that_mode_mostly_changes": ["Si2–O12"], "free_energy_at_25_C_kJ_per_mol": {"ωB97M-V": 50.8, "PBE0-D3(BJ)": 56.7, "r²SCAN-D4": 50.8, "LC-ωPBE-D3(BJ)": 56.5, "ωB97M-V in C-PCM": 55.4}, "energy_without_thermal_terms_by_ωB97M-V_kJ_per_mol": -20.4, "centre": "Si2", "centre's_charge": 1.97, "centre's_neighbours": [{"atoms": "Si2–F7", "group": "F, which leaves", "length_ang": 1.648, "bond_order": 0.57, "charge": -0.61, "hydrogen_bonds_accepted": 0}, {"atoms": "Si2–O1", "group": "OH", "length_ang": 1.652, "bond_order": 0.72, "charge": -0.87, "hydrogen_bonds_accepted": 1, "angle_from_the_leaving_atom": 98}, {"atoms": "Si2–O3", "group": "O(Si)", "length_ang": 1.621, "bond_order": 0.73, "charge": -1.01, "hydrogen_bonds_accepted": 0, "angle_from_the_leaving_atom": 98}, {"atoms": "Si2–O5", "group": "O(Si)", "length_ang": 1.618, "bond_order": 0.73, "charge": -1.01, "hydrogen_bonds_accepted": 0, "angle_from_the_leaving_atom": 100}, {"atoms": "Si2–O12", "group": "OH₂", "length_ang": 2.312, "bond_order": 0.2, "charge": -0.75, "hydrogen_bonds_accepted": 0, "angle_from_the_leaving_atom": 178}]}, {"point": "intermediate 1", "what": "an adduct", "molecules": "Si₃H₉O₄F + HF + 3 H₂O", "free_energy_at_25_C_kJ_per_mol": {"ωB97M-V": 38.6, "PBE0-D3(BJ)": 42.4, "r²SCAN-D4": 33.9, "LC-ωPBE-D3(BJ)": 41.5, "ωB97M-V in C-PCM": 44.1}, "energy_without_thermal_terms_by_ωB97M-V_kJ_per_mol": -33.8, "centre": "Si2", "centre's_charge": 1.92, "centre's_neighbours": [{"atoms": "Si2–F7", "group": "F, which leaves", "length_ang": 1.715, "bond_order": 0.5, "charge": -0.63, "hydrogen_bonds_accepted": 0}, {"atoms": "Si2–O1", "group": "OH", "length_ang": 1.674, "bond_order": 0.69, "charge": -0.87, "hydrogen_bonds_accepted": 1, "angle_from_the_leaving_atom": 92}, {"atoms": "Si2–O3", "group": "O(Si)", "length_ang": 1.65, "bond_order": 0.69, "charge": -1.02, "hydrogen_bonds_accepted": 0, "angle_from_the_leaving_atom": 93}, {"atoms": "Si2–O5", "group": "O(Si)", "length_ang": 1.65, "bond_order": 0.69, "charge": -1.02, "hydrogen_bonds_accepted": 0, "angle_from_the_leaving_atom": 93}, {"atoms": "Si2–O12", "group": "OH₂", "length_ang": 1.87, "bond_order": 0.41, "charge": -0.71, "hydrogen_bonds_accepted": 0, "angle_from_the_leaving_atom": 180}]}, {"point": "saddle 2", "what": "Between the two ends of its descents, H28 moves from O11 to O8.", "unstable_mode_per_cm": "530i", "that_mode_mostly_changes": ["O8–H28", "O11–H28"], "free_energy_at_25_C_kJ_per_mol": {"ωB97M-V": 56.7, "PBE0-D3(BJ)": 56.5, "r²SCAN-D4": 47.5, "LC-ωPBE-D3(BJ)": 57.0, "ωB97M-V in C-PCM": 63.1}, "energy_without_thermal_terms_by_ωB97M-V_kJ_per_mol": -9.8, "note": "By ωB97M-V, with the thermal terms, it lies under a neighbouring minimum, and so is no barrier from that side.", "centre": "Si2", "centre's_charge": 1.92, "centre's_neighbours": [{"atoms": "Si2–F7", "group": "F, which leaves", "length_ang": 1.731, "bond_order": 0.48, "charge": -0.62, "hydrogen_bonds_accepted": 0}, {"atoms": "Si2–O1", "group": "OH", "length_ang": 1.693, "bond_order": 0.65, "charge": -0.82, "hydrogen_bonds_accepted": 1, "angle_from_the_leaving_atom": 89}, {"atoms": "Si2–O3", "group": "O(Si)", "length_ang": 1.669, "bond_order": 0.67, "charge": -1.0, "hydrogen_bonds_accepted": 1, "angle_from_the_leaving_atom": 91}, {"atoms": "Si2–O5", "group": "O(Si)", "length_ang": 1.655, "bond_order": 0.7, "charge": -1.02, "hydrogen_bonds_accepted": 0, "angle_from_the_leaving_atom": 91}, {"atoms": "Si2–O11", "group": "OH₂", "length_ang": 1.795, "bond_order": 0.49, "charge": -0.78, "hydrogen_bonds_accepted": 0, "angle_from_the_leaving_atom": 178}], "other_changing_bonds": [{"atoms": "O8–H28", "length_ang": 1.212, "bond_order": 0.41}, {"atoms": "O11–H28", "length_ang": 1.2, "bond_order": 0.42}]}, {"point": "intermediate 2", "what": "an adduct", "molecules": "Si₃H₈O₄F⁻ + HF + H₃O⁺ + 2 H₂O", "free_energy_at_25_C_kJ_per_mol": {"ωB97M-V": 62.7, "PBE0-D3(BJ)": 59.6, "r²SCAN-D4": 49.8, "LC-ωPBE-D3(BJ)": 61.0, "ωB97M-V in C-PCM": 71.5}, "energy_without_thermal_terms_by_ωB97M-V_kJ_per_mol": -15.8, "centre": "Si2", "centre's_charge": 1.91, "centre's_neighbours": [{"atoms": "Si2–F7", "group": "F, which leaves", "length_ang": 1.74, "bond_order": 0.48, "charge": -0.65, "hydrogen_bonds_accepted": 0}, {"atoms": "Si2–O1", "group": "OH", "length_ang": 1.686, "bond_order": 0.67, "charge": -0.86, "hydrogen_bonds_accepted": 1, "angle_from_the_leaving_atom": 90}, {"atoms": "Si2–O3", "group": "O(Si)", "length_ang": 1.666, "bond_order": 0.66, "charge": -1.01, "hydrogen_bonds_accepted": 0, "angle_from_the_leaving_atom": 91}, {"atoms": "Si2–O5", "group": "O(Si)", "length_ang": 1.769, "bond_order": 0.51, "charge": -0.98, "hydrogen_bonds_accepted": 1, "angle_from_the_leaving_atom": 179}, {"atoms": "Si2–O10", "group": "OH", "length_ang": 1.684, "bond_order": 0.68, "charge": -0.88, "hydrogen_bonds_accepted": 1, "angle_from_the_leaving_atom": 90}]}, {"point": "saddle 3", "what": "Between the two ends of its descents, Si2–F7 breaks and H22 moves from F9 to F7.", "unstable_mode_per_cm": "133i", "that_mode_mostly_changes": ["Si2–F7"], "free_energy_at_25_C_kJ_per_mol": {"ωB97M-V": 75.7, "PBE0-D3(BJ)": 77.8, "r²SCAN-D4": 67.8, "LC-ωPBE-D3(BJ)": 78.1, "ωB97M-V in C-PCM": 87.9}, "energy_without_thermal_terms_by_ωB97M-V_kJ_per_mol": 0.2, "centre": "Si2", "centre's_charge": 1.9, "centre's_neighbours": [{"atoms": "Si2–F7", "group": "F, which leaves", "length_ang": 2.13, "bond_order": 0.24, "charge": -0.61, "hydrogen_bonds_accepted": 1}, {"atoms": "Si2–O1", "group": "OH", "length_ang": 1.646, "bond_order": 0.75, "charge": -0.9, "hydrogen_bonds_accepted": 0, "angle_from_the_leaving_atom": 83}, {"atoms": "Si2–O3", "group": "O(Si)", "length_ang": 1.685, "bond_order": 0.61, "charge": -1.01, "hydrogen_bonds_accepted": 1, "angle_from_the_leaving_atom": 177}, {"atoms": "Si2–O5", "group": "O(Si)", "length_ang": 1.633, "bond_order": 0.71, "charge": -1.01, "hydrogen_bonds_accepted": 0, "angle_from_the_leaving_atom": 84}, {"atoms": "Si2–O12", "group": "OH", "length_ang": 1.672, "bond_order": 0.68, "charge": -0.86, "hydrogen_bonds_accepted": 1, "angle_from_the_leaving_atom": 82}], "other_changing_bonds": [{"atoms": "F7–H22", "length_ang": 1.322, "bond_order": 0.27}, {"atoms": "F9–H22", "length_ang": 1.021, "bond_order": 0.54}]}, {"point": "the products' complex", "molecules": "Si₃H₈O₄ + 2 HF + 3 H₂O", "free_energy_at_25_C_kJ_per_mol": {"ωB97M-V": 36.2, "PBE0-D3(BJ)": 28.8, "r²SCAN-D4": 27.3, "LC-ωPBE-D3(BJ)": 33.5, "ωB97M-V in C-PCM": 39.4}, "energy_without_thermal_terms_by_ωB97M-V_kJ_per_mol": -21.6, "centre": "Si2", "centre's_charge": 1.94, "centre's_neighbours": [{"atoms": "Si2–F7", "group": "FH, which leaves", "length_ang": 4.331, "bond_order": 0, "charge": -0.56, "hydrogen_bonds_accepted": 1}, {"atoms": "Si2–O1", "group": "OH", "length_ang": 1.624, "bond_order": 0.79, "charge": -0.93, "hydrogen_bonds_accepted": 0}, {"atoms": "Si2–O3", "group": "O(Si)", "length_ang": 1.622, "bond_order": 0.72, "charge": -1.02, "hydrogen_bonds_accepted": 0}, {"atoms": "Si2–O5", "group": "O(Si)", "length_ang": 1.621, "bond_order": 0.73, "charge": -1.02, "hydrogen_bonds_accepted": 0}, {"atoms": "Si2–O8", "group": "OH", "length_ang": 1.641, "bond_order": 0.72, "charge": -0.89, "hydrogen_bonds_accepted": 1}], "imaginary_modes_counted_as_real_per_cm": ["14i", "10i"]}], "barrier": {"at_25_C_kJ_per_mol": {"ωB97M-V": 75.7, "PBE0-D3(BJ)": 77.8, "r²SCAN-D4": 67.8, "LC-ωPBE-D3(BJ)": 78.1, "ωB97M-V in C-PCM": 87.9}, "range_over_the_methods_kJ_per_mol": 20.1, "that_range_as_percent_of_ωB97M-V's_barrier": 27, "by_ωB97M-V_it_runs": "from the separate reactants to saddle 3", "its_parts_by_ωB97M-V_kJ_per_mol": {"energy_in_a_vacuum": 4.3, "the_continuum": -4.2, "zero_point_energy": 13.0, "thermal_enthalpy": -5.6, "minus_T_times_entropy": 68.1}, "the_same_rise_by_the_structures'_B3LYP-D4_kJ_per_mol": 77.5}, "rates": [{"celsius": 25, "barrier_by_ωB97M-V_kJ_per_mol": 75.7, "log10_of_the_rate_per_second_with_1_mol_per_L_of_etchant": {"ωB97M-V": -0.5, "PBE0-D3(BJ)": -0.8, "r²SCAN-D4": 0.9, "LC-ωPBE-D3(BJ)": -0.9, "ωB97M-V in C-PCM": -2.6}, "log10_of_the_dilute_rate_constant_from_the_separate_reactants_by_ωB97M-V_L_per_mol_s": -0.5}, {"celsius": 80, "barrier_by_ωB97M-V_kJ_per_mol": 88.0, "log10_of_the_rate_per_second_with_1_mol_per_L_of_etchant": {"ωB97M-V": -0.2, "PBE0-D3(BJ)": -0.5, "r²SCAN-D4": 1.0, "LC-ωPBE-D3(BJ)": -0.5, "ωB97M-V in C-PCM": -2.0}}], "another_path": {"mechanism": "associative: the centre takes a new group, and the bond breaks afterwards", "points": ["the reactants' complex", "saddle 1", "intermediate 1", {"point": "saddle 4", "what": "Between the two ends of its descents, Si2–F7 breaks, H20 moves from O8 to O12 and H27 moves from O12 to O10.", "unstable_mode_per_cm": "135i", "that_mode_mostly_changes": ["Si2–F7"], "free_energy_at_25_C_kJ_per_mol": {"ωB97M-V": 81.8, "PBE0-D3(BJ)": 84.3, "r²SCAN-D4": 75.6, "LC-ωPBE-D3(BJ)": 82.0, "ωB97M-V in C-PCM": 92.2}, "energy_without_thermal_terms_by_ωB97M-V_kJ_per_mol": 14.6, "centre": "Si2", "centre's_charge": 1.92, "centre's_neighbours": [{"atoms": "Si2–F7", "group": "F, which leaves", "length_ang": 2.191, "bond_order": 0.2, "charge": -0.61, "hydrogen_bonds_accepted": 1}, {"atoms": "Si2–O1", "group": "OH", "length_ang": 1.656, "bond_order": 0.71, "charge": -0.88, "hydrogen_bonds_accepted": 1, "angle_from_the_leaving_atom": 82}, {"atoms": "Si2–O3", "group": "O(Si)", "length_ang": 1.631, "bond_order": 0.73, "charge": -1.01, "hydrogen_bonds_accepted": 0, "angle_from_the_leaving_atom": 82}, {"atoms": "Si2–O5", "group": "O(Si)", "length_ang": 1.629, "bond_order": 0.72, "charge": -1.01, "hydrogen_bonds_accepted": 0, "angle_from_the_leaving_atom": 82}, {"atoms": "Si2–O8", "group": "OH", "length_ang": 1.694, "bond_order": 0.62, "charge": -0.85, "hydrogen_bonds_accepted": 1, "angle_from_the_leaving_atom": 177}], "other_changing_bonds": [{"atoms": "O8–H20", "length_ang": 1.489, "bond_order": 0.2}, {"atoms": "O10–H27", "length_ang": 1.385, "bond_order": 0.28}, {"atoms": "O12–H20", "length_ang": 1.038, "bond_order": 0.63}, {"atoms": "O12–H27", "length_ang": 1.083, "bond_order": 0.56}]}, "the products' complex"], "barrier_at_25_C_kJ_per_mol": {"ωB97M-V": 81.8, "PBE0-D3(BJ)": 84.3, "r²SCAN-D4": 75.6, "LC-ωPBE-D3(BJ)": 82.0, "ωB97M-V in C-PCM": 92.2}}, "net_reaction": {"about": "That bond's reaction with the neutral reagent, between separate molecules in the continuum with no explicit water, each at 1 mol/L but for water, which is pure. Against eight measured equilibria, ωB97M-V's net reactions are 28 kJ/mol (109%) too favourable for the four in which HF replaces a borate's OH, and 6 (47%) off on average for the rest. Against the NBS tables (Wagman et al., J. Phys. Chem. Ref. Data 11, Suppl. 2, 1982), ωB97M-V in SMD hydrates a lone HF 14 kJ/mol (43%) too weakly, and a water 4 kJ/mol (16%) too strongly, which by itself makes the side with HF too high.", "smiles": "O + O[Si](F)(O[SiH3])O[SiH3] >> F + O[Si](O)(O[SiH3])O[SiH3]", "free_energy_at_25_C_kJ_per_mol": {"ωB97M-V": 30.9, "PBE0-D3(BJ)": 29.8, "r²SCAN-D4": 32.9, "LC-ωPBE-D3(BJ)": 29.9, "CCSD(T)": 32.2, "ωB97M-V in C-PCM": 28.4}, "energy_without_thermal_terms_by_ωB97M-V_kJ_per_mol": 40.3}, "other_saddles_or_held_points": {"about": "These are the structures' own B3LYP-D4 energies, with no thermal terms, above the reactants' complex. None is on the paths above.", "list": [{"between": ["the reactants' complex", "intermediate 2"], "is_a_saddle": true, "energy_kJ_per_mol": 50.8, "changing_bonds_ang": ["Si–O 1.91", "O–H 1.19", "O–H 1.23"]}]}, "starts_in_the_search": 8791, "series": ["Si–F, with OH or OSiH₃ on the centre, in which what changes is the number of OSiH₃ groups on the centre", "Si(OSiH₃)₂(OH)–F with each etchant"], "structures_ang": {"the separate cluster": ["O -0.036 1.935 1.683", "Si -0.696 0.693 0.876", "F -2.232 0.541 1.327", "O 0.033 -0.699 1.204", "Si 0.593 -2.206 0.819", "O -0.705 1.048 -0.687", "Si 0.006 1.162 -2.175", "H 0.151 1.854 2.631", "H -0.295 -3.216 1.436", "H 1.966 -2.336 1.355", "H 0.599 -2.362 -0.654", "H 0.377 2.574 -2.418", "H -0.974 0.709 -3.186", "H 1.213 0.304 -2.208"], "the reactants' complex": ["O -1.265 1.270 0.599", "Si 0.137 0.953 1.325", "O 1.380 0.962 0.277", "Si 2.721 1.847 -0.175", "O 0.040 -0.443 2.104", "Si 0.621 -1.929 2.537", "F 0.444 2.096 2.415", "O -2.990 -0.894 0.294", "F -0.354 0.394 -3.281", "O -1.052 -2.610 -0.560", "O -1.318 2.400 -1.736", "O 0.741 -1.042 -1.721", "H -1.281 1.748 -0.295", "H 3.727 1.789 0.908", "H 3.239 1.223 -1.409", "H 2.315 3.249 -0.424", "H 1.556 -2.415 1.498", "H 1.329 -1.797 3.831", "H -0.528 -2.848 2.680", "H -3.359 -1.127 1.159", "H -2.448 -0.089 0.456", "H 0.121 -0.246 -2.600", "H -1.798 -2.039 -0.242", "H -1.453 -3.227 -1.190", "H -0.954 1.727 -2.357", "H -0.717 3.159 -1.801", "H 0.067 -1.646 -1.284", "H 1.077 -0.462 -1.010"], "saddle 1": ["O 0.493 1.360 1.404", "Si 1.657 0.592 0.518", "O 2.196 -0.849 1.029", "Si 2.035 -2.486 0.901", "O 1.681 0.903 -1.069", "Si 1.876 0.429 -2.631", "F 2.938 1.509 1.000", "O -1.867 0.704 -1.849", "F -3.466 0.923 1.924", "O -1.763 -1.229 2.072", "O -1.966 2.112 0.495", "O -0.182 -0.676 -0.079", "H 0.831 2.062 1.984", "H 3.230 -3.078 1.547", "H 1.990 -2.901 -0.520", "H 0.820 -2.951 1.606", "H 1.790 -1.046 -2.735", "H 3.201 0.886 -3.114", "H 0.807 1.054 -3.445", "H -2.672 0.256 -2.152", "H -1.063 1.876 0.825", "H -2.247 -2.066 2.002", "H -0.771 -0.895 0.686", "H -2.454 -0.533 2.085", "H -2.827 1.459 1.290", "H -2.010 1.696 -0.401", "H -0.764 -0.233 -0.733", "H -1.494 1.125 -2.640"], "intermediate 1": ["O 0.431 1.136 0.929", "Si 1.027 -0.202 0.120", "O 1.128 -1.640 0.922", "Si 2.291 -2.439 1.774", "O 1.280 -0.119 -1.509", "Si 2.545 0.252 -2.497", "F 2.647 0.223 0.487", "O -2.029 0.966 -2.001", "F -3.486 1.439 1.837", "O -2.323 -1.020 1.752", "O -1.876 2.398 0.360", "O -0.739 -0.664 -0.286", "H 1.115 1.698 1.325", "H 1.690 -3.713 2.234", "H 2.725 -1.651 2.954", "H 3.466 -2.735 0.920", "H 3.667 -0.699 -2.307", "H 3.025 1.634 -2.254", "H 2.050 0.148 -3.890", "H -2.876 0.652 -2.357", "H -1.006 1.987 0.613", "H -2.982 -1.718 1.612", "H -1.366 -0.820 0.494", "H -2.839 -0.189 1.851", "H -2.790 1.879 1.182", "H -2.045 2.035 -0.541", "H -1.212 -0.098 -0.953", "H -1.516 1.259 -2.771"], "saddle 2": ["O 1.637 -0.123 -0.071", "Si 0.323 0.785 0.488", "O -0.877 -0.007 1.334", "Si -1.281 0.092 2.945", "O 0.222 2.406 0.166", "Si 0.768 3.783 0.892", "F 1.189 1.090 1.955", "O -1.242 -1.676 -1.949", "F 2.425 -0.643 -2.315", "O -1.626 -2.630 0.496", "O -0.536 0.449 -1.052", "O 0.865 -2.732 -3.174", "H 2.380 -0.182 0.551", "H -2.602 -0.567 3.070", "H -0.302 -0.624 3.795", "H -1.390 1.507 3.369", "H 0.341 4.914 0.035", "H 0.178 3.947 2.242", "H 2.248 3.783 0.994", "H -0.479 -2.123 -2.422", "H 0.781 -2.745 -4.140", "H -1.417 -1.730 0.825", "H -1.438 -2.205 -1.125", "H -2.550 -2.784 0.747", "H 2.076 -0.421 -1.399", "H -0.348 1.072 -1.769", "H 1.515 -2.024 -2.980", "H -0.861 -0.612 -1.510"], "intermediate 2": ["O 0.291 -1.585 0.173", "Si 0.136 -0.215 1.144", "O -1.314 0.116 1.894", "Si -2.051 -0.262 3.314", "O -0.388 0.706 -0.273", "Si -1.914 1.296 -0.533", "F 0.659 -1.147 2.516", "O -0.610 -1.998 -2.240", "F 0.982 -0.957 -3.637", "O 1.451 0.817 1.346", "O 3.288 1.191 -0.635", "O 1.250 1.121 -2.150", "H 0.593 -2.376 0.643", "H -1.285 0.254 4.474", "H -3.386 0.384 3.292", "H -2.229 -1.728 3.457", "H -2.947 0.235 -0.481", "H -2.268 2.391 0.400", "H -1.887 1.852 -1.911", "H -0.656 -2.958 -2.380", "H 0.251 -1.474 -3.018", "H 0.556 0.940 -1.392", "H -0.291 -1.860 -1.293", "H 1.978 0.589 2.127", "H 3.701 2.067 -0.570", "H 2.704 1.108 0.161", "H 1.230 0.330 -2.767", "H 2.158 1.161 -1.662"], "saddle 3": ["O -1.569 -0.193 -0.143", "Si -0.210 0.533 0.435", "O 0.122 -0.624 1.613", "Si 0.524 -0.501 3.208", "O -0.341 1.856 1.384", "Si -0.684 3.467 1.279", "F -0.588 1.914 -1.141", "O 1.390 -2.020 -1.522", "F -0.674 1.126 -3.346", "O 0.218 -3.163 0.448", "O -0.238 -1.578 -3.431", "O 1.228 0.349 -0.400", "H -2.005 0.268 -0.873", "H -0.610 0.025 4.006", "H 0.856 -1.868 3.673", "H 1.702 0.381 3.395", "H 0.334 4.184 0.477", "H -0.653 3.983 2.668", "H -2.035 3.693 0.714", "H 0.716 -1.898 -2.301", "H 1.360 0.998 -1.108", "H -0.639 1.489 -2.392", "H 0.132 -2.340 0.985", "H 0.784 -3.755 0.968", "H -1.095 -2.011 -3.291", "H -0.430 -0.613 -3.414", "H 1.459 -1.104 -1.100", "H 0.946 -2.597 -0.793"], "the products' complex": ["O -0.933 -1.134 -0.880", "Si -1.165 0.123 0.122", "O -0.825 -0.221 1.670", "Si -0.094 -1.152 2.813", "O -2.730 0.526 0.002", "Si -4.113 0.913 0.814", "F 3.042 -0.712 0.728", "O -0.196 1.391 -0.258", "F 0.296 1.839 -2.828", "O 1.801 0.066 -3.395", "O 1.659 -1.702 -1.372", "O 2.184 1.518 1.005", "H 0.002 -1.409 -1.067", "H 0.993 -0.374 3.450", "H 0.460 -2.377 2.189", "H -1.105 -1.520 3.832", "H -4.407 -0.125 1.831", "H -5.212 0.977 -0.176", "H -3.956 2.228 1.479", "H 2.029 1.726 1.941", "H -0.060 1.615 -1.210", "H 0.939 1.064 -3.092", "H 1.780 -0.626 -2.676", "H 1.529 -0.386 -4.210", "H 2.203 -1.409 -0.605", "H 1.913 -2.621 -1.549", "H 2.678 0.242 0.873", "H 1.290 1.538 0.570"], "saddle 4": ["O -1.061 1.334 -0.363", "Si 0.289 0.828 0.452", "O 1.359 1.973 0.902", "Si 2.531 2.901 0.195", "O 0.835 -0.686 0.199", "Si 1.539 -1.557 -1.012", "F 1.209 1.178 -1.505", "O -0.451 0.490 1.939", "F 0.680 1.407 -3.795", "O -2.099 -2.801 0.561", "O -2.939 -0.670 -0.795", "O -0.997 -1.892 2.572", "H -0.882 1.674 -1.253", "H 3.084 3.732 1.294", "H 3.628 2.077 -0.361", "H 1.977 3.806 -0.837", "H 0.729 -1.531 -2.251", "H 1.590 -2.955 -0.515", "H 2.922 -1.105 -1.284", "H -0.787 -0.897 2.362", "H -0.934 1.200 2.385", "H 0.899 1.307 -2.822", "H -1.466 -3.279 0.001", "H -2.413 -2.016 0.021", "H -3.808 -0.372 -0.482", "H -2.330 0.085 -0.623", "H -1.480 -2.312 1.699", "H -1.624 -1.918 3.317"]}, "run_times": ["search by a learned potential (OrbMol-v2) plus a model of solvation (28 atoms): 795 s on 32 vCPUs (AMD EPYC).", "convergence of saddles, with the descents to their ends, by B3LYP-D4 in C-PCM water, in PySCF, 5 runs (28 atoms): 581 to 1,008 s each on 8 vCPUs (AMD EPYC).", "relaxation of the lowest candidates by B3LYP-D4 in C-PCM water, in PySCF, 4 runs (28 atoms): 373 to 696 s each on 8 vCPUs (AMD EPYC).", "vibrations by B3LYP-D4 in C-PCM water, in PySCF, 8 runs (28 atoms): 503 to 705 s each on 32 vCPUs (AMD EPYC, Intel Xeon).", "search by a learned potential (OrbMol-v2) plus a model of solvation, 3 runs (14 to 15 atoms): 109 to 386 s each on 16 vCPUs (AMD EPYC).", "relaxation of the lowest candidates by B3LYP-D4 in C-PCM water, in PySCF, 5 runs (2 to 15 atoms): 12 to 327 s each on 4 vCPUs (AMD EPYC, Intel Xeon).", "vibrations by B3LYP-D4 in C-PCM water, in PySCF, 2 runs (14 to 15 atoms): 130 to 145 s each on 16 vCPUs (AMD EPYC).", "vibrations by B3LYP-D4 in C-PCM water, in PySCF, 3 runs (2 to 14 atoms): 7 to 233 s each on 4 vCPUs (AMD EPYC).", "search by a learned potential (OrbMol-v2) plus a model of solvation, 2 runs (2 to 3 atoms): 10 to 11 s each on 4 vCPUs (AMD EPYC).", "def2-TZVPD single points in PySCF, in four functionals in SMD water, and in ωB97M-V also in C-PCM and a vacuum, 8 runs (28 atoms): 525 to 743 s each on 8 vCPUs (AMD EPYC, Intel Xeon).", "def2-TZVPD single points in PySCF, in four functionals in SMD water, and in ωB97M-V also in C-PCM and a vacuum, 5 runs (2 to 15 atoms): 11 to 255 s each on 4 vCPUs (AMD EPYC)."]}